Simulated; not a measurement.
{"formula": "CaCuAs", "space_group": "P6_3/mmc", "property": "point defect", "of": {"defect": "interstitial As"}, "method": {"name": "HSE06 supercell at one k-point, with the atoms held where r²SCAN left them after a search in PBEsol, and corrected for its size", "program": "VASP 6.6.1, with our DFT code for the band gap and the permittivities, and pydefect 0.10.1 for the correction"}, "notes": ["Charges from −1 to −3 were calculated, in a supercell of 48 atoms whose images lie 10.7 Å apart. There, at one mean-value k-point, away from Γ, VASP relaxed eight defect structures with PBEsol, and then, with r²SCAN, the best at each charge that the defect held. A relaxation stops, often at its first step in the second functional, once it is predicted to gain under 4 meV more in the first or 8 meV in the second, and that gain is counted. One that runs out of steps may have up to 50 meV left. The size correction (after Kumagai and Oba) uses a static permittivity of 20 to 22 by axis.", "A shallow level's depth isn't the hybrid's own, since the model takes its mass and permittivity from the study in r²SCAN."], "caution": "Some of these results are doubtful; see the notes after them.", "structure": {"cell": {"a": 4.158, "c": 7.945}, "sites": [["Ca", "2a", 0, 0, 0], ["Cu", "2c", "1/3", "2/3", 0.25], ["As", "2d", "1/3", "2/3", 0.75]], "relaxed_in": "r²SCAN", "starting_structure": "a calculated one from the Materials Project"}, "values": {"host_band_gap_eV": 0.52, "stable_charges": [0, -1], "further_charges_may_be_stable": true, "transition_levels": [{"charges": "0/-1", "above_valence_band_eV": 0.0, "below_conduction_band_eV": 0.52, "kind": "shallow acceptor"}]}, "ground_state": {"method": "r²SCAN", "program": "our DFT code", "energy_above_hull_meV_per_atom": 0, "magnetic_order": "none"}, "notes_on_the_results": {"notes": ["VASP then ran HSE06 on three of the defect's structures and on the perfect cell, with the atoms held. Those are the states that were stable in r²SCAN or might become so, and the hybrid hasn't tested any other charge. The valence-band top is the perfect cell's highest level, moved by r²SCAN's step from its k-point to the true top, and the gap of 0.5 eV is HSE06's by our DFT code.", "As the Fermi level rises through the gap, the defect's charge goes from 0 to −1. (0/−1) is shallow: no supercell had that charge, and a hydrogen-like model with a calculated band mass of 0.2 free-electron masses binds it by under 0.01 eV. No positive state was found to be stable in the gap.", "Counting from the valence-band top, the study from r²SCAN's energies, in the same gap, has (0/−1) shallow, under 0.01 eV from the valence-band top by a hydrogen-like model; (−1/−2) at 0.41 eV.", "At a charge of −1, it has 1 As at 2.45 Å, 4 Cu at 2.50 to 2.62 Å and 3 Ca at 2.73 to 2.76 Å, and one As atom has moved 1.2 Å away from it.", "No run was made at a charge of 0, so a deeper state there isn't ruled out. No run was made at a positive charge, since the search stops where PBEsol shows no level of the defect's own for more holes, so such a state isn't ruled out.", "Only its likeliest places were calculated, so a lower one may have been missed. With so narrow a gap in r²SCAN the bands are far from parabolic, so the band mass is rough, and so is a shallow level's depth. Only the nearest neighbours are listed, so longer bonds may be left out.", "The remaining notes are on the crystal's structure and ground state.", "In r²SCAN, a gap as narrow as this crystal's is often half the real one, or less."], "on_the_method": {"known_error": "This sort of defect wasn't checked systematically, but donors' levels deeper than 0.1 eV were 0.3 eV from measured ones on average, and anion vacancies' 0.5 eV."}}, "run_times": {"this_property": ["Our DFT code, r²SCAN single point (6 atoms, 108 k-points): 4 s on 4 vCPUs (AMD EPYC).", "Our DFT code, HSE06 single point with band energies (6 atoms, 196 k-points, bands at 2 k-points): 40 s on 16 vCPUs (AMD EPYC).", "Our DFT code, r²SCAN single point with band energies (6 atoms, 196 k-points, bands at 4 k-points): 6 s on 4 vCPUs (AMD EPYC).", "Our DFT code, r²SCAN DFPT Γ-point phonons, permittivity and Born charges with their ground state (6 atoms, 256 k-points, further k-points of its own for the field's response): 41 s on 16 vCPUs (AMD EPYC).", "pydefect, finite-size charge corrections, 14 runs: 2 to 4 s each on 4 vCPUs, summing to 39 s.", "Its runs, timed or not, include those on the perfect crystal, and the semilocal search for the defect's structures."]}}